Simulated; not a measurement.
{"formula": "MgPd6Ag2", "space_group": "P4_2/mnm", "property": "optical response and colour of a metal", "method": {"name": "r²SCAN", "program": "dft", "known_error": "In our tests on 21 metals, its reflectance near 633 nm missed the measured one by 4 percentage points in the median, but by 19 to 28 in copper, TiN and AuAl₂, and in an earlier test by 38 in VN."}, "notes": ["The spectrum is that of independent particles, without local fields or spin–orbit coupling. The free electrons' damping isn't calculated, but taken as 0.1 eV. The transitions between bands are smeared by 0.1 eV, and their lifetimes, which would smooth peaks and dips, are left out.", "A reflectance is a flat surface's at normal incidence, and the colour is that of its mirror reflection in daylight. They and ε are means over polarisations. The film is free-standing and has that mean ε, and the sunlight is AM1.5G. The sphere is far smaller than the wavelength, and a value for a range is a mean over photon energy.", "r²SCAN puts the filled d bands of Ag too high, so any transitions from them begin too low, in a true metal by some tenths of an eV.", "The lowest plasmon is taken as the first energy at which ε₁ rises through zero with an ε₂ under 2, or under 5 if that zero is sharp."], "values": {"unscreened_plasma_energy_of_free_electrons_eV": 4.72, "least_unscreened_plasma_energy_over_polarisations_eV": 4.64, "polarisation_of_plasmon_and_onset": "none, as they are those of the mean ε", "lowest_plasmon_eV": null, "interband_onset_eV": null, "reflectance_percent": {"450 nm": 55, "550 nm": 61, "633 nm": 64, "650 nm": 64}, "permittivity_at_633_nm": {"ε1": -9.0, "ε2": 17}, "interband_ε2": {"0.5 eV": 88, "0.75 eV": 52, "1 eV": 34, "1.25 eV": 26, "1.5 eV": 23, "2 eV": 16, "3 eV": 9.6, "5 eV": 4.9}, "plasmonic_quality_−ε1/ε2_at_633_nm": 0.54, "colour_CIELAB": {"L*": 82, "a*": 0, "b*": 6, "C*": 6}, "sunlight_absorbed_by_an_opaque_piece_percent": 33, "daylight_through_a_10_nm_film_percent": 28, "width_of_hyperbolic_range_eV": 0.0, "absorption_of_a_small_sphere_in_water_um2_per_um3": {"400 to 700 nm": 21, "700 to 1350 nm": 4.7}, "mean_interband_ε2_from_800_to_2500_nm": 40}, "structure": {"cell": {"a": 8.378, "c": 3.975}, "sites": [["Mg", "2a", 0, 0, 0], ["Pd", "4f", 0.3375, 0.3375, 0], ["Pd", "8i", 0.0029, 0.3334, 0], ["Ag", "4g", 0.3288, 0.6712, 0]], "relaxed_in": "r²SCAN", "starting_structure": "a calculated one from the Alexandria database"}, "ground_state": {"method": "r²SCAN", "program": "dft", "energy_above_hull_meV_per_atom": 26, "magnetic_order": "none"}, "notes_on_the_results": {"notes": ["The free electrons' plasma energy is 4.72 eV (4.6 across c and 4.9 along c). The mean ε₁ first rises through zero at 7.05 eV, but with an ε₂ of 2.1 that is too damped to count as a plasmon. With such a loss a zero counts only if its width is under a fifth of its energy, and this one's width is 3.95 eV. The mean ε has no plasmon up to 24 eV.", "The mean ε₂ of the transitions between bands is already over 1 at 0.3 eV, the lowest energy that is looked at, so no onset is given.", "At 633 nm, depending on the polarisation, it reflects 62% across c and 66% along c, a contrast of 4 points.", "The absorption of a small sphere of it in water has no strong, clear peak between 0.5 and 5 eV, but rises to 102 μm² per μm³ by 5 eV. The sphere's plasmon needs ε₁ near −3.5 and a small ε₂.", "From 6.99 eV to 7.09 eV, ε₁ is negative for one polarisation and positive for another. But to count as hyperbolic it has to be larger in size than ε₂ in both, and no such range is 0.05 eV wide. Within that stretch it comes nearest at 7.03 eV, where ε is −0.06 + 2.1i across c and 0.06 + 2.0i along c."]}, "run_times": {"this_property": ["r²SCAN single point with independent-particle optics (18 atoms, 216 k-points, 303 bands, k·p interpolation between the k-points): 7.3 min on 4 vCPUs (Intel Xeon)."]}}